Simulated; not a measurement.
{"formula": "PdBr2", "space_group": "C2/c", "property": "Bader charges", "method": {"name": "r²SCAN+rVV10, with Bader's analysis of the density", "program": "our DFT code", "known_error": "In our tests on over 100 crystals, our DFT code's and VASP's mean charges of an element differed by 0.01 e in the median, and by about 0.3 e at most, in perchlorates, where our DFT code's match a calculation with all the electrons."}, "notes": ["A Bader charge is not an oxidation state: in a salt it's usually smaller, and in an alloy it also counts how the atoms share the space.", "Our own script averages the atoms' charges, and gives any maximum of the density on a bond between two like atoms of a non-metal or metalloid to those atoms.", "The remaining notes are on the crystal's structure and ground state.", "A real form can lie above another if it is made at high pressure or temperature. DFT can also misrank two forms, as r²SCAN puts rutile above anatase, and hcp Co above bcc."], "caution": "The crystal's structure or ground state is in some doubt; see the notes after the results.", "values": {"mean_charges_e": {"Pd": 0.47, "Br": -0.24}, "mean_basin_volumes_Å3": {"Pd": 19.3, "Br": 30.5}}, "structure": {"cell": {"a": 12.845, "b": 3.918, "c": 6.519, "beta": 101.43}, "sites": [["Pd", "4a", 0, 0, 0], ["Br", "8f", 0.1327, 0.188, 0.3019]], "relaxed_in": "r²SCAN+rVV10", "starting_structure": "a measured one from the Crystallography Open Database"}, "ground_state": {"method": "r²SCAN+rVV10", "program": "our DFT code", "energy_above_hull_meV_per_atom": 21, "magnetic_order": "none"}, "notes_on_the_results": {"notes": ["The remaining notes are on the crystal's structure and ground state.", "The crystal lies 21 meV per atom above another structure of this formula, one built by analogy with a form of PdI₂, in space group P2_1/c.", "In our tests on compounds of Rh, Ir, Pd, Pt or Au with oxygen or a halogen, so narrow a gap in r²SCAN+rVV10 was typically 45 to 65% narrower than HSE06's, which may itself be too wide."]}, "run_times": {"this_property": ["Our DFT code, r²SCAN+rVV10 single point with Bader charges (6 atoms, 240 k-points): 16 s on 4 vCPUs (AMD EPYC)."]}}